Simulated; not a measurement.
{"formula": "Bi2O2(SeO4)", "space_group": "Ccce", "property": "large polarons", "method": {"name": "r²SCAN, by Fröhlich's model and Feynman's solution of it, from the band masses, the Born charges and the vibrations at Γ", "program": "dft", "known_error": "In our tests on six simple semiconductors and halides, the electrons' coupling lay within 20% of the value that follows from measurements in five (listed by Devreese, arXiv:cond-mat/0004497) and was half of it in CuCl (whose measured phonon we took from memory), and holes, edges of d or f bands and compounds of Pb, Bi or Po weren't tested."}, "notes": ["Spin–orbit coupling is left out. Where an edge is made of the levels of Bi or Se, other than s levels, it can change that carrier's mass severalfold, and the other values change with the mass.", "Masses are in electron masses, at the polar phonons' energy from each band edge, and α is the Fröhlich coupling. The model leaves out short-range forces, which can trap a carrier whatever its α.", "Here k is in the reciprocal vectors of the cell that is given.", "The remaining notes are on the crystal's structure and ground state.", "With spin–orbit coupling a gap in r²SCAN is usually too narrow, so it needn't be nearer the real one than the gap without."], "values": {"electron_frohlich_coupling": 2.28, "electron_polaron_binding_meV": 111, "electron_polaron_mass_m_e": 0.85, "hole_frohlich_coupling": null, "hole_polaron_binding_meV": null, "hole_polaron_mass_m_e": null, "mean_longitudinal_polar_phonon_meV": 48}, "structure": {"origin_choice": 2, "cell": {"a": 5.727, "b": 15.22, "c": 5.746}, "sites": [["Bi", "8f", 0, 0.5788, 0.25], ["Se", "4a", 0, 0.25, 0.25], ["O", "8h", 0.25, 0, 0.0115], ["O", "16i", 0.1569, 0.1803, 0.4063]], "relaxed_in": "r²SCAN", "starting_structure": "a guess, made by putting other elements into another crystal's structure, and relaxing or resizing it with learned potentials"}, "ground_state": {"method": "r²SCAN", "program": "dft", "energy_above_hull_meV_per_atom": 8, "magnetic_order": "none"}, "notes_on_the_results": {"notes": ["ε∞ is 5.10 and ε₀ is 47.0, and 1/ε∞ − 1/ε₀, as a mean over directions, is 0.173. The longitudinal polar modes that screen most lie between 19 and 103 meV. One mean stands for them only roughly.", "Electrons, at the zone-boundary point k = (0, 1, 0): the conductivity mass is 0.50, and α uses ⟨√m⟩² = 0.56. Summed over the polar modes, α is 2.28, and with a mean phonon of 47 meV the length √(ħ/2mω) is 12.0 Å. The polaron is bound by 111 meV, and its mass is 0.85. With the band's anisotropy, the coupling adds to the polaron's mass, to first order, as α = 2.68 would in a round band. By direction and band, the masses run from about 0.35 to 2.4 or more, so one mass stands for them only roughly.", "Holes, at a point near k = (0, 0, 0.2): the conductivity mass is 2.0, and α uses ⟨√m⟩² = 2.1. Summed over the polar modes, α is 4.44, and with a mean phonon of 48 meV the length √(ħ/2mω) is 6.1 Å. The polaron is bound by 227 meV, and its mass is 8.0. With the band's anisotropy, the coupling adds to the polaron's mass, to first order, as α = 5.47 would in a round band. By direction and band, the masses run from about 0.93 to 11 or more, so one mass stands for them only roughly. The conductivity mass and the polaron's mass are unsure, since they depend on how the band is interpolated and averaged between the calculated directions. The band is no ellipsoid, and by a rough estimate its warping could change the polaron's mass by over a fifth. None of these numbers for the holes counts as a value, since in r²SCAN another valley at a point near k = (0.21, 1, 0), or a flat stretch of the band, lies within 0.05 eV of their edge, and the model leaves that out.", "Each band within 0.12 eV of an edge is calculated out to 0.4 Å⁻¹ from it, and interpolated smoothly between the calculated directions. The conductivity mass is from the carriers' mean squared speed in those bands, by Boltzmann's weights. Their kT is set to two fifths of the phonons' energy, so that a parabolic band's current would be carried at that energy.", "For the coupling and the range of masses, a band is taken as a parabola in each direction, which understates α and the polaron's mass where it flattens further out. Where it doesn't reach the phonons' energy, the parabola is fitted where it comes nearest to that, and is rough. In the coupling, a split-off band counts by its Boltzmann factor at 300 K, or is left out if it's over 0.04 eV away and flat in some direction. A polaron's mass is the conductivity mass times the factor that Feynman's whole solution gives for the ellipsoid that best fits its band.", "The remaining notes are on the crystal's structure and ground state.", "Without spin–orbit coupling, a wide gap in r²SCAN of an oxide of Bi is typically within about 10% of the measured edge of absorption."]}, "run_times": {"this_property": ["r²SCAN DFPT Γ-point phonons, permittivity and Born charges with their ground state (18 atoms, 75 k-points, 144-point k-mesh for the field's response in a reduced basis): 9.3 min on 16 vCPUs (Intel Xeon).", "r²SCAN single point with band energies, 2 runs (18 atoms, 36 k-points): 8 s (bands at 56 k-points) and 16 s (bands at 105 k-points) on 16 vCPUs.", "r²SCAN single point with band energies, 4 runs (18 atoms, 36 k-points): from 5 s (bands at 10 k-points) to 22 s (bands at 7 k-points) on 4 vCPUs, summing to 66 s.", "Together these used 2.7 vCPU-hours."]}}